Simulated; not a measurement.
{"formula": "W2Mn5AlB2", "space_group": "P4/mbm", "property": "relaxed structure and formation energy", "method": {"name": "r²SCAN", "program": "dft", "known_error": "On magnetic metals in our tests, it missed measured formation enthalpies by 0.08 eV per atom and volumes by 2% on average. Its competing phases and elements may have used any of our builds. Put on one zero, their energies agreed within 0.13 meV per atom in nine of ten, but about one magnetic run in fifty ended in another state."}, "notes": ["A learned potential took the relaxation's first steps, and DFT finished it. No distortion of lower symmetry was looked for, except any that an order of spins or orbitals brings, so the crystal may be unstable against one.", "The values with spin–orbit coupling rest on a further run, with no atom moved and the spins started along c. All the others leave it out.", "The hull is built from a list of measured and predicted phases of these elements, in the same method. Most of those were relaxed by a learned potential and then loosely by DFT, which in a few left the potential's cell as it was.", "In our tests the cohesive energies of 22 transition metals missed by 0.4 eV per atom on average, and a compound carries its elements' errors in proportion.", "The states at the Fermi level are averaged over about 0.1 eV.", "A label such as Mn1 counts that element's sites, in the structure's order.", "Our list of phases has no other structure of this formula, so none was compared.", "r²SCAN can give a metal moments that are too large, or that the real one lacks, and can choose the wrong order."], "values": {"formation_energy_eV_per_atom": -0.157, "energy_above_hull_meV_per_atom": 133, "cohesive_energy_eV_per_atom": 4.96, "band_gap_eV": 0.0, "states_at_fermi_level_per_eV_per_atom": 0.53, "unenhanced_sommerfeld_coefficient_mJ_per_K2_per_mol_of_atoms": 1.26, "density_g_per_cm3": 10.21, "volume_Å3_per_atom": 11.24, "magnetic_order": "ferrimagnetic", "kind_of_order_is_decided_in_this_method": true, "net_moment_μB_per_formula_unit": 7.23, "formation_energy_with_spin_orbit_eV_per_atom": -0.15, "band_gap_with_spin_orbit_eV": 0.0, "states_at_fermi_level_with_spin_orbit_per_eV_per_atom": 0.53, "dimensions_of_bonding": 3, "is_polar": false, "nearest_neighbours_Å": {"Mn–B": 2.12, "W–B": 2.45, "Mn–Al": 2.5}, "neighbours": {"W": "3 B (1 at 2.45 and 2 at 2.54 Å), 10 Mn (2 at 2.61, 4 at 2.71 and 4 at 2.74 Å), 2 Al at 3.12 Å and 2 W at 3.14 Å", "Mn1": "4 B at 2.13 Å, 4 Mn at 2.45 Å and 4 W at 2.61 Å", "Mn2": "2 B at 2.12 Å (95° apart), 4 Mn (1 at 2.45, 1 at 2.54 and 2 at 2.74 Å), 2 Al at 2.50 Å and 4 W (2 at 2.71 and 2 at 2.74 Å)", "Al": "8 Mn at 2.50 Å and 4 W at 3.12 Å", "B": "6 Mn (4 at 2.12 and 2 at 2.13 Å) and 3 W (1 at 2.45 and 2 at 2.54 Å)"}, "shortest_distances_of_other_pairs_Å": {"Al–Al": 3.14}, "lowest_mixture_of_other_formulas": [{"formula": "W2MnB2", "space_group": "P4/mbm", "share_of_atoms": 0.5, "formation_energy_eV_per_atom": -0.431, "structure_is_from": "the Materials Project"}, {"formula": "Mn3Al", "space_group": "I4/mmm", "share_of_atoms": 0.4, "formation_energy_eV_per_atom": -0.186, "structure_is_from": "our own calculations"}, {"formula": "Mn", "share_of_atoms": 0.1}], "energy_above_that_mixture_meV_per_atom": 133}, "structure": {"cell": {"a": 8.458, "c": 3.142}, "sites": [["W", "4g", 0.1743, 0.6743, 0], ["Mn", "2c", 0, 0.5, 0.5], ["Mn", "8j", 0.0686, 0.2187, 0.5], ["Al", "2a", 0, 0, 0], ["B", "4g", 0.3794, 0.8794, 0]], "relaxed_in": "r²SCAN", "before_relaxation": {"source": "a calculated one from the Alexandria database", "space_group": "P4/mbm", "cell": {"a": 8.652, "c": 2.948}, "sites": [["W", "4g", 0.1768, 0.6768, 0], ["Mn", "2c", 0, 0.5, 0.5], ["Mn", "8j", 0.0675, 0.2182, 0.5], ["Al", "2a", 0, 0, 0], ["B", "4g", 0.3774, 0.8774, 0]]}}, "notes_on_the_results": {"notes": ["The formation energy is relative to bcc W, antiferromagnetic δ-Mn (lower in r²SCAN than its usual form), fcc Al and α-rhombohedral B."]}, "run_times": {"relaxation_and_ground_state": ["The learned potential PET-OMat, first guess at the structure, which DFT may not use (20 atoms): 10 s on 4 vCPUs (AMD EPYC).", "r²SCAN single point (20 atoms, 40 k-points, spin-polarised): 73 s on 4 vCPUs (Intel Xeon).", "r²SCAN single point, 2 runs (20 atoms, spin-polarised, light settings): 48 s (224 k-points) and 2.6 min (192 k-points) on 16 vCPUs.", "r²SCAN relaxation, 5 runs (spin-polarised): from 21 s (20 atoms, 162 k-points, 7 steps) to 2.1 min (40 atoms, 96 k-points, 9 steps) on 16 vCPUs, summing to 4.7 min.", "r²SCAN single point (20 atoms, 224 k-points, light settings): 30 s on 4 vCPUs (Intel Xeon).", "r²SCAN single point, 20 runs (spin-polarised): from 10 s (20 atoms, 224 k-points, light settings) to 2.6 min (80 atoms, 64 k-points, light settings) on 16 vCPUs, summing to 14 min.", "r²SCAN single point with band energies (20 atoms, 400 k-points, bands at 125 k-points, spin-polarised): 56 s on 16 vCPUs (Intel Xeon).", "r²SCAN single point with density of states (20 atoms, 108 k-points, 864-point k-mesh for the density of states, spin-polarised): 14 s on 16 vCPUs (AMD EPYC).", "r²SCAN+SOC single point with density of states (20 atoms, 108 k-points, 864-point k-mesh for the density of states): 2.1 min on 16 vCPUs (Intel Xeon).", "Together these used 7.0 vCPU-hours."]}}